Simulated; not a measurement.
{"series": "Core levels after adsorption of water and the alcohols, ROH, on bare α-Al₂O₃(1-102)", "what_changes": "the group R", "about": "These values are gathered from the members' own records, and the series may have further members that aren't given here. A pair of members is compared in the methods that have both. The methods disagree on it if two put it in opposite orders, each by more than any stated margin, and it's otherwise too close to tell if one is within that margin. Signs are counted likewise. A percentage is null where the mean size is within the margin. Agreement between methods doesn't show that they're right.", "quantities": [{"quantity": "O 1s binding energy from the clean face's vacuum level, in eV", "methods_and_checks": ["Plane-wave PAW DFT in VASP 6.6.1, as the difference of total energies with and without a core hole, corrected on a surface for the hole's periodic images. Each functional takes the same structure, which r²SCAN+rVV10 in our DFT code relaxed, mostly from a learned potential's proposal. Each element's binding energies are tied to one measured line, so the functionals' agreement on their size shows little, and it's their changes between members that test them. The runs have a frozen core, and on our test molecules r²SCAN's 2p shifts of Al, Si, P and S were on average 6 to 7% larger than all-electron PySCF's, by up to 0.6 eV, and some metals' were off by as large a share or more. A small shift whose initial- and final-state parts nearly cancel can be off by a larger one. A member with unlike atoms of an element gives the sort that its note names. Unless the quantity names an element, that atom can be of another element from one member to the next, as the one that binds comes first. Outside metals each face has its own zero, its vacuum level, so a change of binding energy between faces includes that of their potentials, and spectra wouldn't show it as it stands. Members can differ in their site and coverage, and their own records have the known errors."], "members": [{"member": "MeOH", "note": "1s of O in MeOH, bonded to H and C, and to Al of the surface", "r²SCAN": 538.69, "HSE06": 538.67, "PBEsol": 538.71}, {"member": "EtOH", "note": "1s of O in EtOH, bonded to H and C, and to Al of the surface", "r²SCAN": 538.63, "HSE06": 538.61, "PBEsol": 538.65}], "agreement": {"margin": 0.1, "all methods": {"on_each_member's_sign": {"agree": 2, "disagree": 0}, "on_each_pair's_order": {"agree": 0, "disagree": 0, "too_close_to_tell": 1}}, "HSE06 against r²SCAN": {"on_each_member's_sign": {"agree": 2, "disagree": 0}, "on_each_pair's_order": {"agree": 0, "disagree": 0, "too_close_to_tell": 1}, "mean_difference": -0.02, "mean_absolute_difference_as_percent_of_the_mean_size": 0.0, "mean_absolute_difference_in_changes_between_members_as_percent_of_their_mean_size": null}, "PBEsol against r²SCAN": {"on_each_member's_sign": {"agree": 2, "disagree": 0}, "on_each_pair's_order": {"agree": 0, "disagree": 0, "too_close_to_tell": 1}, "mean_difference": 0.02, "mean_absolute_difference_as_percent_of_the_mean_size": 0.0, "mean_absolute_difference_in_changes_between_members_as_percent_of_their_mean_size": null}}}, {"quantity": "shift of the named atom's line from the free molecule's, in eV", "methods_and_checks": ["Plane-wave PAW DFT in VASP 6.6.1, as the difference of total energies with and without a core hole, corrected on a surface for the hole's periodic images. Each functional takes the same structure, which r²SCAN+rVV10 in our DFT code relaxed, mostly from a learned potential's proposal. Each element's binding energies are tied to one measured line, so the functionals' agreement on their size shows little, and it's their changes between members that test them. The runs have a frozen core, and on our test molecules r²SCAN's 2p shifts of Al, Si, P and S were on average 6 to 7% larger than all-electron PySCF's, by up to 0.6 eV, and some metals' were off by as large a share or more. A small shift whose initial- and final-state parts nearly cancel can be off by a larger one. A member with unlike atoms of an element gives the sort that its note names. Unless the quantity names an element, that atom can be of another element from one member to the next, as the one that binds comes first. Outside metals each face has its own zero, its vacuum level, so a change of binding energy between faces includes that of their potentials, and spectra wouldn't show it as it stands. Members can differ in their site and coverage, and their own records have the known errors."], "members": [{"member": "MeOH", "note": "1s of O in MeOH, bonded to H and C, and to Al of the surface; counted from free MeOH's O bonded to H and C", "r²SCAN": -0.41, "HSE06": -0.43, "PBEsol": -0.47}, {"member": "EtOH", "note": "1s of O in EtOH, bonded to H and C, and to Al of the surface; counted from free EtOH's O bonded to H and C", "r²SCAN": -0.13, "HSE06": -0.16, "PBEsol": -0.18}], "agreement": {"margin": 0.1, "all methods": {"on_each_member's_sign": {"agree": 2, "disagree": 0}, "on_each_pair's_order": {"agree": 1, "disagree": 0}}, "HSE06 against r²SCAN": {"on_each_member's_sign": {"agree": 2, "disagree": 0}, "on_each_pair's_order": {"agree": 1, "disagree": 0}, "mean_difference": -0.025, "mean_absolute_difference_as_percent_of_the_mean_size": 9.3, "mean_absolute_difference_in_changes_between_members_as_percent_of_their_mean_size": 3.6}, "PBEsol against r²SCAN": {"on_each_member's_sign": {"agree": 2, "disagree": 0}, "on_each_pair's_order": {"agree": 1, "disagree": 0}, "mean_difference": -0.055, "mean_absolute_difference_as_percent_of_the_mean_size": 20.4, "mean_absolute_difference_in_changes_between_members_as_percent_of_their_mean_size": 3.6}}}, {"quantity": "C 1s binding energy from the clean face's vacuum level, in eV", "methods_and_checks": ["Plane-wave PAW DFT in VASP 6.6.1, as the difference of total energies with and without a core hole, corrected on a surface for the hole's periodic images. Each functional takes the same structure, which r²SCAN+rVV10 in our DFT code relaxed, mostly from a learned potential's proposal. Each element's binding energies are tied to one measured line, so the functionals' agreement on their size shows little, and it's their changes between members that test them. The runs have a frozen core, and on our test molecules r²SCAN's 2p shifts of Al, Si, P and S were on average 6 to 7% larger than all-electron PySCF's, by up to 0.6 eV, and some metals' were off by as large a share or more. A small shift whose initial- and final-state parts nearly cancel can be off by a larger one. A member with unlike atoms of an element gives the sort that its note names. Unless the quantity names an element, that atom can be of another element from one member to the next, as the one that binds comes first. Outside metals each face has its own zero, its vacuum level, so a change of binding energy between faces includes that of their potentials, and spectra wouldn't show it as it stands. Members can differ in their site and coverage, and their own records have the known errors."], "members": [{"member": "MeOH", "note": "1s of C in MeOH, bonded to 3 H and O", "r²SCAN": 292.08, "HSE06": 292.11, "PBEsol": 291.97}, {"member": "EtOH", "note": "1s of C in EtOH, bonded to 2 H, O and C", "r²SCAN": 292.38, "HSE06": 292.42, "PBEsol": 292.31}], "agreement": {"margin": 0.1, "all methods": {"on_each_member's_sign": {"agree": 2, "disagree": 0}, "on_each_pair's_order": {"agree": 1, "disagree": 0}}, "HSE06 against r²SCAN": {"on_each_member's_sign": {"agree": 2, "disagree": 0}, "on_each_pair's_order": {"agree": 1, "disagree": 0}, "mean_difference": 0.035, "mean_absolute_difference_as_percent_of_the_mean_size": 0.0, "mean_absolute_difference_in_changes_between_members_as_percent_of_their_mean_size": 3.3}, "PBEsol against r²SCAN": {"on_each_member's_sign": {"agree": 2, "disagree": 0}, "on_each_pair's_order": {"agree": 1, "disagree": 0}, "mean_difference": -0.09, "mean_absolute_difference_as_percent_of_the_mean_size": 0.0, "mean_absolute_difference_in_changes_between_members_as_percent_of_their_mean_size": 13.3}}}, {"quantity": "shift from the substrate's own line, of a surface atom that the species has changed, in eV", "methods_and_checks": ["Plane-wave PAW DFT in VASP 6.6.1, as the difference of total energies with and without a core hole, corrected on a surface for the hole's periodic images. Each functional takes the same structure, which r²SCAN+rVV10 in our DFT code relaxed, mostly from a learned potential's proposal. Each element's binding energies are tied to one measured line, so the functionals' agreement on their size shows little, and it's their changes between members that test them. The runs have a frozen core, and on our test molecules r²SCAN's 2p shifts of Al, Si, P and S were on average 6 to 7% larger than all-electron PySCF's, by up to 0.6 eV, and some metals' were off by as large a share or more. A small shift whose initial- and final-state parts nearly cancel can be off by a larger one. A member with unlike atoms of an element gives the sort that its note names. Unless the quantity names an element, that atom can be of another element from one member to the next, as the one that binds comes first. Outside metals each face has its own zero, its vacuum level, so a change of binding energy between faces includes that of their potentials, and spectra wouldn't show it as it stands. Members can differ in their site and coverage, and their own records have the known errors."], "members": [{"member": "MeOH", "note": "2p3/2 of surface Al bonded to 5 O, and to O of the species", "r²SCAN": 0.1, "HSE06": 0.14, "PBEsol": 0.11}, {"member": "EtOH", "note": "2p3/2 of surface Al bonded to 5 O, and to O of the species", "r²SCAN": 0.12, "HSE06": 0.16, "PBEsol": 0.13}], "agreement": {"margin": 0.1, "all methods": {"on_each_member's_sign": {"agree": 1, "disagree": 0, "too_close_to_tell": 1}, "on_each_pair's_order": {"agree": 0, "disagree": 0, "too_close_to_tell": 1}}, "HSE06 against r²SCAN": {"on_each_member's_sign": {"agree": 1, "disagree": 0, "too_close_to_tell": 1}, "on_each_pair's_order": {"agree": 0, "disagree": 0, "too_close_to_tell": 1}, "mean_difference": 0.04, "mean_absolute_difference_as_percent_of_the_mean_size": 36.4, "mean_absolute_difference_in_changes_between_members_as_percent_of_their_mean_size": null}, "PBEsol against r²SCAN": {"on_each_member's_sign": {"agree": 1, "disagree": 0, "too_close_to_tell": 1}, "on_each_pair's_order": {"agree": 0, "disagree": 0, "too_close_to_tell": 1}, "mean_difference": 0.01, "mean_absolute_difference_as_percent_of_the_mean_size": 9.1, "mean_absolute_difference_in_changes_between_members_as_percent_of_their_mean_size": null}}}]}